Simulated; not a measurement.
{"formula": "InGa2TiBr6", "space_group": "P-1", "property": "magnetic ground state among collinear orders", "method": {"name": "r²SCAN+U+rVV10 (U = 1.4 eV on Ti)", "program": "dft", "known_error": "On oxides and halides with a U in our tests, it told rightly whether a magnet has a net moment or is an antiferromagnet in 158 of 184, missed measured ordered moments by 0.3 μB on average, and gave an order to 10 of 11 that really have none. Its competing phases and elements may have used any of our builds. Put on one zero, their energies agreed within 0.13 meV per atom in nine of ten, but about one magnetic run in fifty ended in another state."}, "notes": ["The moments are spins alone, and a site's is that within a sphere whose radius is about 0.4 of its atom's shortest bond.", "In our tests on five chlorides and bromides, the gap in r²SCAN with a U was up to 1.5 eV too narrow.", "A U can give moments to a compound with one d electron that really has none, as it does the metal SrVO₃, and VO₂, whose ions really pair.", "With a U, an order of the d orbitals can distort a crystal far more than it really does."], "caution": "Some of these results are doubtful; see the notes after them.", "structure": {"cell": {"a": 6.453, "b": 6.645, "c": 7.212, "alpha": 101.09, "beta": 97.54, "gamma": 110.64}, "sites": [["In", "1a", 0, 0, 0], ["Ga", "2i", 0.4027, 0.2939, 0.8435], ["Ti", "1g", 0, 0.5, 0.5], ["Br", "2i", 0.1896, 0.6708, 0.2366], ["Br", "2i", 0.2291, 0.2492, 0.4749], ["Br", "2i", 0.3242, 0.8027, 0.7677]], "relaxed_in": "r²SCAN+U+rVV10 (U = 1.4 eV on Ti)", "starting_structure": "a calculated one from the Alexandria database"}, "values": {"magnetic_order": "antiferromagnetic", "kind_of_order_is_decided_in_this_method": false, "net_moment_μB_per_formula_unit": 0.0, "site_moments_μB": {"Ti": [0.87, -0.87]}, "list_of_orders": [{"order": "the ground state's order (spins opposed in all of the Ti–Ti pairs at 6.45 Å, all at 6.64 Å and all at 7.21 Å)", "energy_meV_per_magnetic_atom": -0.4}, {"order": "spins opposed in all of the Ti–Ti pairs at 6.45 Å, all at 6.64 Å and none at 7.21 Å", "energy_meV_per_magnetic_atom": -0.3}, {"order": "spins opposed in all of the Ti–Ti pairs at 6.45 Å, none at 6.64 Å and all at 7.21 Å", "energy_meV_per_magnetic_atom": -0.3}, {"order": "spins opposed in none of the Ti–Ti pairs at 6.45 Å, all at 6.64 Å and none at 7.21 Å", "energy_meV_per_magnetic_atom": -0.2}, {"order": "parallel spins", "energy_meV_per_magnetic_atom": 0}]}, "ground_state": {"method": "r²SCAN+U+rVV10", "program": "dft", "energy_above_hull_meV_per_atom": 91}, "notes_on_the_results": {"notes": ["By their coarse meshes of k-points, the list's energies can be several meV off.", "The lowest orders that were compared lie within 1 meV per magnetic atom of each other, so in this method the crystal would order only below about 10 K, if at all, unless other pairs of spins couple more strongly.", "The crystal's relaxation began in space group R3 with 10 atoms in the primitive cell, and didn't keep that symmetry.", "The magnetic order is undecided, since the lowest states are too close to rank with confidence. One of them has a net moment of 1.0 μB per formula unit, and the values are for another. Spins are opposed in all of the Ti–Ti pairs at 6.45 Å and in all at 6.64 Å. The spins form alternating (1 −1 1) layers, 4.3 Å apart. With its spins parallel, the net moment is 1.00 μB per formula unit, which counts the spin outside the spheres too.", "This is the lowest state found from 13 collinear starts. The list's distances and energies, per Ti, are from rougher runs with fewer k-points, on the structure relaxed from parallel spins. With the full k-points, and relaxed only where that promised a gain, this state lies 0.3 meV per Ti below parallel spins. Relaxing this order promised next to no gain, so its structure is the one to which the parallel start relaxed. The gap depends on the order: in r²SCAN+U+rVV10 and on the same k-points, another state, with a net moment of 1.0 μB per formula unit, has a gap that is 0.12 eV narrower. The list leaves out further states, from 0.0 up.", "The electrons with a U may settle in several states, and this is the lowest that a search found in this cell. The orbitals with a U have less symmetry than the starting structure, and the atoms were free to follow. A run that starts from free atoms' orbitals, with high parallel spins, ends instead in a metal. That lies 34 meV per atom above the lowest state that a search of the orbitals finds, with both on a starting guess that a learned potential had relaxed and DFT hadn't."]}}